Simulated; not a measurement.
{"formula": "Tl2ErF5", "space_group": "Immm", "property": "band gap", "method": {"name": "HSE06, without phonons or spin–orbit coupling, but for the values that name the coupling", "program": "our DFT code"}, "notes": ["HSE06's band edges were sought on its k-mesh, at points where the ground state's bands lie at or near their edges, and where its own levels pointed to a narrower gap. So a place that symmetry doesn't fix is usually taken from those bands, and is only rough.", "Real 4f levels can lie within the gap, and absorb light below it.", "In our tests on five halides of Tl or Pb, HSE06's gap with the coupling was 0.4 to 1.0 eV narrower than the measured one.", "Coordinates of k are in the reciprocal axes of the conventional cell.", "The remaining notes are on the crystal's structure and ground state.", "Er is calculated as trivalent, with its 4f electrons held in the core, so their moment and levels are left out. Its PAW file is pslibrary's, regenerated with an added f projector that was set by agreement with VASP.", "The ground state's values with spin–orbit coupling are our DFT code's without it, plus the changes that VASP finds in r²SCAN, since our DFT code can't add it with our PAW files that hold 4f electrons in the core."], "caution": "The crystal's structure or ground state is in some doubt; see the notes after the results.", "structure": {"cell": {"a": 4.339, "b": 6.437, "c": 11.445}, "sites": [["Tl", "4i", 0, 0, 0.3352], ["Er", "2a", 0, 0, 0], ["F", "2b", 0, 0.5, 0.5], ["F", "8l", 0, 0.2258, 0.1372]], "relaxed_in": "r²SCAN", "starting_structure": "a calculated one from the Alexandria database"}, "values": {"band_gap_eV": 4.88, "gap_type": "indirect", "valence_top_at": "near k = (0.32, 0.03, 0)", "conduction_bottom_at": "near k = (0, 0.33, 1)", "least_direct_gap_eV": 5.29, "least_direct_gap_at": "near k = (0.46, 0, 0)", "band_gap_with_spin_orbit_eV": 4.75, "least_direct_gap_with_spin_orbit_eV": 5.1}, "ground_state": {"method": "r²SCAN", "program": "our DFT code", "energy_above_hull_meV_per_atom": 48, "band_gap_eV": 4.24, "band_gap_with_spin_orbit_eV": 4.11, "magnetic_order_without_4f_moments": "none"}, "notes_on_the_results": {"notes": ["The gap with spin–orbit coupling is HSE06's, less the 0.13 eV that the coupling takes from the gap in VASP's r²SCAN on this structure. That is only an estimate, and may be too wide, since VASP's band edges weren't searched for. The least direct gap with it is estimated in the same way. The coupling can't be added in our DFT code, since our PAW files with 4f electrons in the core are only scalar-relativistic.", "The remaining notes are on the crystal's structure and ground state.", "The crystal's relaxation began in space group C2/c with 16 atoms in the primitive cell, and ended within 0.03 Å of the higher symmetry of space group Immm.", "The ground state's band edges weren't searched for again with spin–orbit coupling, so its gap with that may be too wide."], "on_the_method": {"known_error": "In our tests on ten ionic halides to which it gave 4 to 6 eV, HSE06 was 1.1 to 2.6 eV narrower than the measured band gap."}}, "run_times": {"this_property": ["Our DFT code, HSE06 single point with band energies (8 atoms, 45 k-points, bands at 8 k-points): 53 s on 16 vCPUs (AMD EPYC)."]}}